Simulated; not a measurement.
{"formula": "C11H8O3", "space_group": "C2/c", "property": "relaxed structure and formation energy", "method": {"name": "r²SCAN+rVV10", "program": "dft", "known_error": "On molecular and organic crystals with hydrogen in our tests, none with a Hubbard U, it put 14 formation energies 0.1 eV per atom below their measured enthalpies, and made volumes 5% too small, on average. Its competing phases and elements may have used any of our builds. Put on one zero, their energies agreed within 0.13 meV per atom in nine of ten, but about one magnetic run in fifty ended in another state."}, "notes": ["The hull is built from a list of measured and predicted phases of these elements, in the same method. Most of those were relaxed by a learned potential and then loosely by DFT, which in a few left the potential's cell as it was.", "The formation energy leaves out zero-point energy, which matters with so much hydrogen.", "The cohesive energy is relative to free atoms, and not to free molecules.", "An organic compound can lie far above the hull and still keep, since its bonds change only over high barriers.", "The groups are judged by their atoms' distances, and leave out bonds to metals.", "A label such as C1 counts that element's sites, in the structure's order.", "The formation energy is relative to graphite, H₂ molecules and O₂ molecules.", "Our list of phases has no other structure of this formula, so none was compared.", "In a crystal of molecules, the gap in r²SCAN+rVV10 was typically 35 to 45% narrower than by G₀W₀ in our tests."], "structure": {"cell": {"a": 7.846, "b": 14.315, "c": 7.523, "beta": 91.87}, "sites": [["C", "4e", 0, 0.175, 0.25], ["C", "8f", 0.0001, 0.3478, 0.5055], ["C", "8f", 0.0685, 0.3266, 0.3265], ["C", "8f", 0.1494, 0.3906, 0.9763], ["C", "8f", 0.224, 0.3842, 0.2933], ["C", "8f", 0.259, 0.4137, 0.13], ["H", "8f", 0.0841, 0.3298, 0.6174], ["H", "8f", 0.1279, 0.0447, 0.8903], ["H", "8f", 0.1924, 0.41, 0.8461], ["H", "8f", 0.1931, 0.101, 0.592], ["O", "4e", 0, 0.0907, 0.25], ["O", "8f", 0.1219, 0.2269, 0.329]], "relaxed_in": "r²SCAN+rVV10", "before_relaxation": {"source": "a measured one from the Crystallography Open Database", "space_group": "C2/c", "cell": {"a": 8.047, "b": 14.343, "c": 7.804, "beta": 91.88}, "sites": [["C", "4e", 0, 0.173, 0.25], ["C", "8f", 0.0036, 0.3468, 0.494], ["C", "8f", 0.0673, 0.3236, 0.3224], ["C", "8f", 0.1397, 0.3877, 0.9866], ["C", "8f", 0.2184, 0.3792, 0.2865], ["C", "8f", 0.2493, 0.4086, 0.131], ["H", "8f", 0.0681, 0.3316, 0.5911], ["H", "8f", 0.1556, 0.0562, 0.886], ["H", "8f", 0.1716, 0.4037, 0.877], ["H", "8f", 0.207, 0.1064, 0.6238], ["O", "4e", 0, 0.0903, 0.25], ["O", "8f", 0.1163, 0.2248, 0.3269]]}}, "values": {"formation_energy_eV_per_atom": -0.148, "energy_above_hull_meV_per_atom": 318, "cohesive_energy_eV_per_atom": 5.24, "band_gap_eV": 2.14, "gap_is_direct": false, "least_direct_gap_eV": 2.17, "density_g_per_cm3": 1.48, "volume_Å3_per_atom": 9.6, "magnetic_order": "none", "covalent_groups_of_non_metals_per_formula_unit": {"C11H8O3": 1}, "dimensions_of_bonding": 0, "is_polar": false, "nearest_neighbours_Å": {"C–H": 1.08, "C–O": 1.21}, "neighbours": {"C1": "3 O (1 at 1.21 and 2 at 1.34 Å)", "C2 and C5": "1 H at 1.08 Å and 2 C (1 at 1.33 to 1.34 and 1 at 1.50 Å) (C–C–C 121 to 122°)", "C3": "1 O at 1.49 Å and 3 C (2 at 1.50 and 1 at 1.55 Å)", "C4 and C6": "1 H at 1.08 Å and 2 C at 1.33 to 1.46 Å (C–C–C 121 to 122°)", "H1, H2, H3 and H4": "1 C at 1.08 Å", "O1": "1 C at 1.21 Å", "O2": "2 C at 1.34 and 1.49 Å (109° apart)"}, "lowest_mixture_of_other_formulas": [{"formula": "C", "share_of_atoms": 0.477}, {"formula": "H2O", "space_group": "R-3", "share_of_atoms": 0.409, "formation_energy_eV_per_atom": -1.067, "structure_is_from": "the Materials Project"}, {"formula": "CH4", "space_group": "I-43m", "share_of_atoms": 0.114, "formation_energy_eV_per_atom": -0.258, "structure_is_from": "the Materials Project"}], "energy_above_that_mixture_meV_per_atom": 318}, "measured": ["Measured at 291 K: a = 8.047 Å, b = 14.343 Å, c = 7.804 Å and β = 91.88° (Mehta and Sen, Crystal Growth & Design, 2011; COD 4501050). The relaxed volume is 6.2% smaller. In the measured cell, the relaxed fractional coordinates put every atom but H within 0.13 Å of its measured place, and every H within 0.32 Å. A measured place of H is often rough, above all where it was found with X-rays, which hardly see H and put it too near the atom that it is bonded to.", "Measured: volume 10.23 Å³/atom (291 K, diffraction)."], "notes_on_the_results": {"notes": ["DFT reaches this structure both by itself and after a learned potential has taken the relaxation's first steps. No distortion of lower symmetry was looked for, except any that an order of spins or orbitals brings, so the crystal may be unstable against one.", "Its volume ends 6% smaller than in the measured structure from which it began. The calculation leaves out thermal and zero-point expansion.", "The strongest bonds, judged by their lengths, form separate C₁₁H₈O₃ groups, and the shortest contact between those is H–H at 2.22 Å. Between atoms other than H it is C–O at 3.27 Å.", "No moments survive from a start with parallel spins.", "The band gap is indirect, from a point near k = (0.43, 0, 0.15) to Γ. The least direct gap lies at a point near k = (0.34, 0, 0.15). Here k is in the reciprocal axes of the conventional cell."]}, "run_times": {"relaxation_and_ground_state": ["The learned potential PET-MAD, first guess at the structure, which DFT may not use (44 atoms): 25 s on 4 vCPUs (AMD EPYC).", "r²SCAN+rVV10 single point, 2 runs (44 atoms, 3×3×3 k-mesh, spin-polarised): 10 s each on 16 vCPUs (AMD EPYC).", "r²SCAN+rVV10 relaxation, 4 runs (44 atoms): from 10 s (90 k-points, 2 steps) to 23 s (3×3×3 k-mesh, 16 steps) on 16 vCPUs (AMD EPYC), summing to 61 s.", "r²SCAN+rVV10 single point with band energies, 3 runs (44 atoms, 3×3×3 k-mesh): from 7 s (bands at 16 k-points) to 10 s (bands at 45 k-points) on 16 vCPUs (AMD EPYC), summing to 24 s.", "Together these used 30 vCPU-minutes."]}}